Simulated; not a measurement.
{"material": "Ruddlesden–Popper Sr₄Ti₃O₁₀ with 4 Ba for Sr in 2 formula units, in the lowest arrangement found, stress-free", "wanted": "its permittivity, soft modes and gap, as a capacitor's dielectric", "series": ["Ruddlesden–Popper Sr₄Ti₃O₁₀ with n times 1 Ba for Sr, in the lowest arrangement found, stress-free: the share changes", "Ruddlesden–Popper Sr₄Ti₃O₁₀ with 4 M for Sr in 2 formula units, in the lowest arrangement found, stress-free: M changes"], "method": "Plane-wave PAW DFT in VASP 6.6.1 (a patched build, r10), at 0 K and without spin, in a neutral periodic cell, Sr₄Ba₄Ti₆O₂₀. It has a cutoff of 600 eV, mostly the GW potentials, a correction for Pulay stress, and 16 k-points, moved a quarter of a step off Γ. The learned potential PET-MAD relaxed all 22 distinct arrangements of the added and missing atoms. It then searched for distortions from 196 shaken starts, and PBEsol relaxed its lowest 4 minima and went on from the lowest. The arrangements had two searches, of which the second and longer favoured symmetric ones, and replaced the first only if PBEsol put it 3 meV per formula unit lower. As the cell repeats, its added Ba atoms form endless sheets of sites under 4 Å apart. Each functional relaxed the atoms and the lattice itself, and went on downhill wherever a vibration at Γ was unstable, alone or with a strain, whose stiffness was taken from the learned potential. So only distortions with this cell's period were tried. Force constants are by central differences: along all 99 directions in PBEsol, and along the soft and polar ones (20 in r²SCAN+rVV10 and 25 in the LDA) in the others, with PBEsol's between the rest. Optical permittivities and Born charges are by perturbation theory, which VASP doesn't have for meta-GGAs. So each permittivity that is labelled r²SCAN+rVV10 has that functional's structure and forces, but PBEsol's optical part and Born charges on that structure. For fields of 1 MV/cm, the atoms are relaxed at fixed strain under the field's forces on their zero-field Born charges, with the symmetry that the field leaves. Gaps are on a finer mesh through Γ. A hybrid's is for the r²SCAN+rVV10 structure, as PBEsol's gap there plus the hybrid's change from it on a coarse mesh. The dielectric-dependent hybrid is PBE0 with its share of exact exchange set to 1 over PBEsol's mean optical permittivity there.", "definitions": "Permittivities are relative and at fixed strain, for one domain with classical ions at 0 K, and have no part from moving walls, hopping defects or carriers. a, b and c are the conventional axes of the ideal Ruddlesden–Popper structure, as this cell deforms them. Where it shears them, values along a, b and c are along the three perpendicular directions that lie nearest to them. A mean is a third of the trace. A numerical range is for every force constant being 0.1 eV/Å² stiffer or softer, and a permittivity is given as over a value where a direction that carries a dipole is too flat to resolve. The permittivity between two fields is the change in electric displacement over the change in field, each applied to the relaxed cell. An axis's soft mode is the lowest transverse vibration that gives at least a tenth of the ions' permittivity along it, or else the one that gives most. Where several give about a tenth, a slight change in the forces can change which that is. A negative frequency is an imaginary one. A polar distortion is one that allows a polarisation which the ions on their ideal sites wouldn't, and may be only a dopant's off-centring. Shifts are from the nearest ideal sites, less the anions' mean shift. Their polarisation has no part from the electrons, and includes that of the atoms that move around a dopant or vacancy, which isn't ferroelectricity. Space groups hold within 0.012 Å, and coordinations are Hoppe's effective ones. A cell's framework is the bonds of the cations on Ti's sites, up to 1.3 times each one's mean length. The cell counts as its phase while it keeps most of the ideal framework's bonds, gains few others, and keeps roughly its shape, so it may be tilted, distorted, or rebuilt around a dopant.", "known_errors": ["Against measurements, where the first method is judged by marks that were set beforehand. In these checks alone, a cell with any polar distortion counts as having a 1/ε of 0, since none of the measured crystals is ferroelectric.", "1/ε of titanates and KTaO₃ at room temperature, in r²SCAN+rVV10, PBEsol and the LDA: 5 values are off by a mean 46%, 61% and 32%, or with signs −43%, −61% and −12% (mark 20%). That misses. Scored again afterwards, with each polar cell's own permittivity: 5 values are off by a mean 36%, 42% and 32%, or with signs −33%, −41% and −12%.", "1/ε of rutile, titanates and BaZrO₃ under 50 K, in r²SCAN+rVV10, PBEsol and the LDA: 6 values are off by a mean 32%, 49% and 31%, or with signs −27%, −49% and −2.7% (mark 20%). That misses.", "1/ε between undoped oxides or their axes, in r²SCAN+rVV10, PBEsol and the LDA: 20 changes are off by 23%, 24% and 26% of their mean size (mark 50%); the sign is right in 20, 20 and 20 of 20 (mark 80%). That passes. Scored again afterwards, with each polar cell's own permittivity: 20 changes are off by 24%, 26% and 26% of their mean size; the sign is right in 20, 19 and 20 of 20.", "1/ε with doping or alloying, in rutile, perovskites and MgO, where Al in rutile has only a sign, in r²SCAN+rVV10, PBEsol and the LDA: 7 changes are off by 132%, 122% and 136% of their mean size (mark 50%); the sign is right in 8, 5 and 7 of 10 (mark 80%). That misses. Scored again afterwards, with each polar cell's own permittivity: 7 changes are off by 62%, 72% and 63% of their mean size; the sign is right in 8, 6 and 7 of 10.", "Whether a crystal, alloy or strained film is ferroelectric when cold, in r²SCAN+rVV10, PBEsol and the LDA: it's right in 17, 15 and 17 of 19 (mark 80%). That passes.", "SrTiO₃'s permittivity between ±1 MV/cm at room temperature, from a fit that is probably extrapolated, and which of two directions in rutile a field lowers more, in r²SCAN+rVV10, PBEsol and the LDA: 1 value is off by 39%, 54% and 17%, or with signs 39%, 54% and 17% (mark 30%); the sign is right in 1, 1 and 1 of 1 (mark 100%). That misses.", "Undoped oxides' soft modes at room temperature, in r²SCAN+rVV10, PBEsol and the LDA: 11 values are off by a mean 17%, 27% and 15%, or with signs −14%, −27% and −9% (mark 15%). That misses.", "Undoped oxides' lattice constants at room temperature, in r²SCAN+rVV10, PBEsol and the LDA: 12 values are off by a mean 0.2%, 0.3% and 1.2%, or with signs −0.2%, −0.3% and −1.2% (mark 0.5%). That passes.", "Undoped oxides' optical permittivity, which for the first method is PBEsol's on its structure, in r²SCAN+rVV10, PBEsol and the LDA: 7 values are off by a mean 15%, 16% and 15%, or with signs 15%, 16% and 15% (mark 10%). That misses.", "Undoped oxides' gaps, mostly optical ones, in HSE06, the dielectric-dependent hybrid, r²SCAN+rVV10, PBEsol and the LDA: 18 values are off by a mean 8%, 6%, 29%, 42% and 40%, or with signs −2.6%, 3.0%, −29%, −42% and −40% (mark 10%); 11 changes are off by 38%, 20%, 38%, 48% and 43% of their mean size (mark 50%); the sign is right in 10, 11, 10, 9 and 10 of 11 (mark 80%). That passes.", "A ferroelectric cell's permittivity is that of one frozen domain. So a dopant or strain that makes it more polar can lower it here, and yet raise it at room temperature, by bringing the Curie point nearer. No such permittivity has a check against measurements.", "A finer k-mesh moved a soft mode's force constant by up to 0.1 eV/Å² in rutile, anatase and SrTiO₃, which is about 3% of a permittivity of 100, and 30% of one of 1,000. Equivalent axes can differ by as much. Four cases were repeated whole on finer meshes, which moved their gaps by under 1%.", "In the first 63 repeats in Quantum ESPRESSO, with other potentials, PBEsol's 1/ε differed by a median 3%. Soft crystals differed more: KTaO₃'s permittivity was about 330 here and 2,500 there, and BaO's 109 and 75.", "A doped cell is one arrangement, and not an average over them. So the arrangement, and the cell's shape, can decide the sign of a change, and of a trend with the share.", "The learned potential slightly favours polar forms. Of the first 135 cells that were searched again from another seed, two ended lower, by 1 and 4 meV per formula unit. "], "doubts": ["Some of these results are doubtful; see the notes after them."], "static_permittivity_along_a_b_c": {"r²SCAN+rVV10": [189, 189, 46.9], "PBEsol": [203, 203, 46.9], "LDA": [660, 660, 41.4]}, "mean_static_permittivity": {"r²SCAN+rVV10": 142, "PBEsol": 151, "LDA": 451}, "principal_static_permittivities": {"r²SCAN+rVV10": [46.9, 149, 230], "PBEsol": [46.9, 162, 244], "LDA": [41.4, 660, 660]}, "optical_permittivity_along_a_b_c": {"PBEsol on the r²SCAN+rVV10 structure": [5.8, 5.8, 5.6], "PBEsol": [5.81, 5.81, 5.61], "LDA": [5.95, 5.95, 5.66]}, "along b (the most polarisable axis in PBEsol)": {"static_permittivity's_numerical_range": {"r²SCAN+rVV10": [174, 209], "PBEsol": [185, 226], "LDA": [500, 960]}, "permittivity_between_fields_of_±1_MV_per_cm": {"r²SCAN+rVV10": 202, "PBEsol": 206, "LDA": 161}, "polarisation_gained_in_each_field_uC_per_cm2": {"r²SCAN+rVV10": [27.46, 8.12], "PBEsol": [27.82, 8.57], "LDA": [14.14, 14.14]}, "energy_stored_in_each_field_J_per_cm3": {"r²SCAN+rVV10": [3.55, 3.4], "PBEsol": [3.8, 3.55], "LDA": [4.8, 4.8]}}, "soft_mode_along_a_b_c_per_cm": {"r²SCAN+rVV10": [80, 80, 130], "PBEsol": [75, 75, 128], "LDA": [52, 52, 138]}, "its_share_of_the_ions'_permittivity": {"r²SCAN+rVV10": [0.23, 0.23, 0.11], "PBEsol": [0.2, 0.2, 0.12], "LDA": [0.86, 0.86, 0.11]}, "the_cell's_lowest_and_highest_optical_vibration_per_cm": {"PBEsol": [61, 763]}, "gap_eV": {"r²SCAN+rVV10": 2.29, "PBEsol": 1.89, "LDA": 1.79, "HSE06": 3.41, "dielectric-dependent hybrid": 3.45}, "dielectric-dependent_hybrid's_share_of_exact_exchange": 0.174, "space_group": {"r²SCAN+rVV10": "Fmm2, with a polar distortion", "PBEsol": "Fmm2, with a polar distortion", "LDA": "I4/mmm"}, "a_b_c_A": {"r²SCAN+rVV10": [3.956, 3.956, 28.403], "PBEsol": [3.946, 3.946, 28.289], "LDA": [3.906, 3.906, 28.058]}, "angles_deg": {"r²SCAN+rVV10": [90.0, 90.0, 90.0], "PBEsol": [90.0, 90.0, 90.0], "LDA": [90.0, 90.0, 90.0]}, "volume_per_formula_unit_A3": {"r²SCAN+rVV10": 222.23, "PBEsol": 220.29, "LDA": 214.02}, "mean_polar_shift_of_Ti_along_a_b_c_A": {"r²SCAN+rVV10": [-0.049, -0.049, 0.0], "PBEsol": [-0.048, -0.048, 0.0], "LDA": [0.0, 0.0, 0.0]}, "polarisation_of_the_ions'_shifts_by_formal_charges_uC_per_cm2": {"r²SCAN+rVV10": 8.2, "PBEsol": 8.3, "LDA": 0.0}, "mean_angle_at_the_anions_that_join_octahedra_deg": {"r²SCAN+rVV10": 177.1, "PBEsol": 177.1, "LDA": 179.6}, "what_explains_them_in_r²SCAN+rVV10": {"by_element": {"Sr": {"mean_bond_A": 2.654, "shortest_bond_A": 2.467, "coordination": 8.4, "largest_shift_A": 0.05, "mean_PBEsol_born_charge_along_a_b_c_e": [2.36, 2.36, 3.15]}, "Ba": {"mean_bond_A": 2.816, "shortest_bond_A": 2.766, "coordination": 12.0, "largest_shift_A": 0.05, "mean_PBEsol_born_charge_along_a_b_c_e": [2.82, 2.82, 2.39]}, "Ti": {"mean_bond_A": 1.972, "shortest_bond_A": 1.901, "coordination": 5.8, "largest_shift_A": 0.14, "mean_PBEsol_born_charge_along_a_b_c_e": [6.84, 6.84, 6.03]}, "O": {"largest_shift_A": 0.11, "mean_PBEsol_born_charge_along_a_b_c_e": [-3.09, -3.09, -2.92]}}, "framework's_bonds": {"ideal": 36, "lost": 0, "new": 0}, "valence_edge": {"over_the_mean_potential_at_the_oxygen_cores_eV": 122.02, "elements'_shares": {"O": 0.99}}, "conduction_edge": {"over_the_mean_potential_at_the_oxygen_cores_eV": 124.31, "elements'_shares": {"Ti": 0.94}}}, "changes": {"from": "Ruddlesden–Popper Sr₄Ti₃O₁₀, stress-free", "1000 over the mean static permittivity": {"r²SCAN+rVV10": 1.6, "PBEsol": 4.6, "LDA": -4.5, "methods_agree_on_the_sign": "no"}, "the permittivity between fields of ±1 MV/cm along the most polarisable axis": {"r²SCAN+rVV10": 55.0, "PBEsol": 34.0, "LDA": 26.0, "methods_agree_on_the_sign": "yes"}, "the gap, in eV": {"r²SCAN+rVV10": 0.02, "PBEsol": 0.02, "LDA": -0.09, "HSE06": 0.01, "dielectric-dependent hybrid": 0.0, "methods_agree_on_the_sign": "too close to tell"}}, "r²SCAN+rVV10_structure": {"cell_A": [[3.957, 3.957, 0.0], [3.955, -3.955, 0.0], [-1.978, -1.978, -14.202]], "fractional_positions": {"Sr": "0.1998 0.5000 0.4059; 0.6998 0.0000 0.4059; 0.2939 0.0000 0.5941; 0.7939 0.5000 0.5941", "Ba": "0.0670 0.5000 0.1400; 0.5670 0.0000 0.1400; 0.4270 0.0000 0.8600; 0.9270 0.5000 0.8600", "Ti": "0.3503 0.5000 0.7146; 0.1357 0.0000 0.2854; 0.8503 0.0000 0.7146; 0.9883 0.0000 0.0000; 0.6357 0.5000 0.2854; 0.4883 0.5000 0.0000", "O": "0.1107 0.2513 0.7154; 0.1107 0.7487 0.7154; 0.2939 0.5000 0.5796; 0.4324 0.5000 0.8591; 0.3953 0.2513 0.2846; 0.6107 0.2487 0.7154; 0.2143 0.0000 0.4204; 0.7939 0.0000 0.5796; 0.0732 0.0000 0.1409; 0.9324 0.0000 0.8591; 0.2562 0.2519 0.0000; 0.3953 0.7487 0.2846; 0.6107 0.7513 0.7154; 0.2562 0.7481 0.0000; 0.8953 0.7513 0.2846; 0.8953 0.2487 0.2846; 0.7143 0.5000 0.4204; 0.5732 0.5000 0.1409; 0.7562 0.7519 0.0000; 0.7562 0.2481 0.0000"}}, "notes_on_the_results": {"doubts": ["In the LDA a vibration that carries a dipole is so soft that the static permittivity along b (the most polarisable axis in PBEsol) is uncertain by more than 20%.", "The functionals differ more than twofold on the static permittivity along b (the most polarisable axis in PBEsol).", "The cell has a polar distortion in r²SCAN+rVV10 and PBEsol but not in the LDA, so their static permittivities lie on opposite sides of a polar instability.", "In r²SCAN+rVV10 and PBEsol a field of 1 MV/cm seems to switch the cell to another polarisation or form, which may even lie slightly lower, so the permittivity between the fields includes that jump, and may not be reversible.", "In r²SCAN+rVV10 and PBEsol the cell is polar, so its permittivity may be a frozen ferroelectric's, and far from that at room temperature."]}, "run_times": ["a search with the learned potential PET-MAD (34 atoms): 408 s on 16 vCPUs (AMD EPYC).", "a search with the learned potential PET-MAD (34 atoms): 280 s on 32 vCPUs (Intel Xeon).", "PBEsol relaxation in VASP, 5 runs (34 atoms): 483 to 783 s each on 32 vCPUs (AMD EPYC, Intel Xeon).", "PBEsol forces on displaced atoms in VASP, 4 runs (34 atoms): 1,112 to 1,940 s each on 32 vCPUs (AMD EPYC).", "r²SCAN+rVV10 relaxation in VASP, 2 runs (34 atoms): 1,019 to 1,503 s each on 32 vCPUs (AMD EPYC).", "PBEsol permittivity and Born charges by perturbation theory in VASP, 2 runs (34 atoms): 3,415 to 3,886 s each on 32 vCPUs (AMD EPYC, Intel Xeon).", "r²SCAN+rVV10 forces on displaced atoms in VASP, 4 runs (34 atoms): 600 to 1,728 s each on 32 vCPUs (AMD EPYC, Intel Xeon).", "r²SCAN+rVV10 relaxation under constant forces in VASP, 6 runs (34 atoms): 625 to 2,315 s each on 32 vCPUs (AMD EPYC, Intel Xeon).", "r²SCAN+rVV10 levels on a fine mesh in VASP (34 atoms): 458 s on 32 vCPUs (AMD EPYC).", "PBEsol relaxation under constant forces in VASP, 2 runs (34 atoms): 673 to 1,084 s each on 32 vCPUs (AMD EPYC).", "PBEsol levels on a fine mesh in VASP, 2 runs (34 atoms): 194 to 385 s each on 32 vCPUs (AMD EPYC, Intel Xeon).", "LDA relaxation in VASP (34 atoms): 1,479 s on 32 vCPUs (AMD EPYC).", "LDA forces on displaced atoms in VASP, 2 runs (34 atoms): 892 to 1,984 s each on 32 vCPUs (AMD EPYC).", "LDA permittivity and Born charges by perturbation theory in VASP (34 atoms): 1,483 s on 32 vCPUs (AMD EPYC).", "LDA relaxation under constant forces in VASP (34 atoms): 1,272 s on 32 vCPUs (AMD EPYC).", "LDA levels on a fine mesh in VASP (34 atoms): 362 s on 32 vCPUs (AMD EPYC).", "HSE06 single point in VASP (34 atoms): 1,191 s on 32 vCPUs (Intel Xeon).", "dielectric-dependent hybrid single point in VASP (34 atoms): 1,074 s on 32 vCPUs (AMD EPYC)."]}